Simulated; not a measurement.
{"material": "amorphous B₀.₈Si₀.₂O₁.₆ on Si₃Ge", "family": "amorphous insulators on silicon, germanium and other cubic channels", "design": {"channel": "Si3Ge", "host": "B", "guest": "Si", "share": 0.2, "nitrogen": 0}, "what": "band alignment of amorphous B₀.₈Si₀.₂O₁.₆ and Si₃Ge(001), as the mean of 10 stacks", "method": "A stack is periodic, with two abrupt interfaces on Si₃Ge(001), and has no native oxide, interlayer, hydrogen or fixed charge. The insulator has just enough extra anions to take the electrons of the faces' cut bonds. The channel is an unstrained, ordered cell of eight atoms, and not a random alloy. The insulator was melted and quenched between the faces by the learned potential PET-MAD, with every mass set to 25 u, under restraints that keep the channel whole, its back bonds free of anions, the anions apart and the film unpolarised. Then r²SCAN relaxed it for up to about eight steps at one k-point, with the channel's inner planes held, and lined up the two sides by the potentials at their atoms. The insulator's edges are medians over 6 cells of the glass alone, which PET-MAD quenched and r²SCAN relaxed. They are from PBE0 with 1/ε∞ of exact exchange, in one snapshot of PET-MAD's zero-point and 300 K vibrations. The channel's edges are HSE06's at r²SCAN's lattice, with the valence edge raised as spin–orbit coupling raises r²SCAN's. The code is our DFT code, but for the channel's lattice and spin–orbit shift and the glass's ε∞, which are VASP's. The optical permittivity is from r²SCAN in VASP.", "check_against_measurements": {"summary": "This method failed its check, against internal photoemission from one group on 12 channels and photoemission from seven groups on silicon. Between channels, a change in the insulator's conduction edge over the channel's valence edge was 0.68 eV off (root mean square), where 0.5 was allowed and predicting no change gives 0.70. A change of insulator was 0.69 eV off for electrons, against 0.64, and 0.87 for holes, against 0.92. Without silica, both were about twice as far off as predicting no change. Against internal photoemission, the conduction edges of insulators other than silica lay 0.5 eV too low on silicon, on average, and 0.5 eV too high on germanium. Barriers for holes were 0.7 eV too high on average, and Al₂O₃'s and HfO₂'s on silicon 0.9 to 2.3 eV too high. Nine of the alloy channels weren't compared, SiGe among them. The channel's gap, which the barrier for electrons subtracts, is unchecked, as are the density, the permittivity and the bonds.", "properties": {}}, "caveats": ["The potential feels no long-range field, and it sets where the ions near the interface end up, and so the interface's dipole. Melting eight pairs again in r²SCAN moved their mean barriers by up to 0.7 eV, and the standard errors leave that out.", "A stack has a gap if r²SCAN gives it over 0.3 eV at its one k-point. The others are averaged in, and the mean is unsound if they are the majority.", "By our own rule, a cell is partly crystallised if its cations' strongest Bragg peak is over half a perfect crystal's. Glassy ones have 0.15 to 0.4 of it, and some lie between.", "The hybrid's gaps of these glasses can miss those of real films by about 2 eV either way. Silica's is 9.9 eV against a measured 8.9 (Afanas'ev and Stesmans, 2000)."], "percent_of_stacks_with_a_gap": 80.0, "channel_gap_ev": 0.915, "values": {"electron_barrier_ev": 4.033, "hole_barrier_ev": 5.435, "insulator_gap_ev": 10.384, "density_g_cm3": 1.681, "optical_permittivity": 1.969}, "standard_errors_of_sampling": {"electron_barrier_ev": 0.177, "hole_barrier_ev": 0.233, "insulator_gap_ev": 0.21, "density_g_cm3": 0.036, "optical_permittivity": 0.025}, "standard_deviation_between_stacks_ev": 0.529, "with_the_glass_edges_from": {"r2scan": {"electron_barrier_ev": 2.986, "hole_barrier_ev": 2.633}, "hse06": {"electron_barrier_ev": 3.106, "hole_barrier_ev": 3.526}, "dielectric_dependent_pbe0_at_rest": {"electron_barrier_ev": 4.213, "hole_barrier_ev": 5.707}}, "partly_crystallised_but_counted_with_the_rest": {"stacks": "0 of 10", "cells_of_the_glass": "0 of 6"}, "definitions": "The barrier for holes is the channel's valence edge less the insulator's, and that for electrons is the insulator's conduction edge less the channel's. By our own rule, the glass's valence edge passes over one filled level for every 20 anions, which in oxides usually puts it 0.2 to 0.7 eV under the highest, and with nitrogen can put it further. Its conduction edge passes over up to as many empty levels that are spread over fewer than ten atoms.", "run_times": ["r²SCAN and HSE06 on the channel's crystal in our DFT code (8 atoms): 120 s on 16 vCPUs (Intel Xeon).", "melt, quench and vibrations of the glass with PET-MAD, 6 runs (130 atoms): 3,027 to 3,882 s each on 4 vCPUs (AMD EPYC).", "r²SCAN relaxation of the glass in our DFT code, 6 runs (130 atoms): 197 to 810 s each on 16 vCPUs (AMD EPYC, Intel Xeon).", "levels of the glass in our DFT code, once with HSE06 and twice with dielectric-dependent PBE0, 6 runs (130 atoms): 247 to 446 s each on 16 vCPUs (AMD EPYC).", "melt and quench of the insulator on the channel with PET-MAD, 10 runs (247 atoms): 653 to 1,836 s each on 16 vCPUs (AMD EPYC, Intel Xeon).", "r²SCAN relaxation of the stack in our DFT code, 10 runs (247 atoms): 145 to 438 s each on 16 vCPUs (AMD EPYC, Intel Xeon)."]}